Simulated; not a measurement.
{"formula": "Ta3WMn4", "space_group": "Pmmm", "property": "plasma frequency and Fermi velocity", "method": {"name": "r²SCAN", "program": "The DFT code and BoltzTraP2 26.3.1", "known_error": "In our tests on 28 metals, its plasma frequencies missed the measured ones by 13% in the median and were mostly too high, most of all in the magnets Fe and FeSn, at 1.7 and 2.6 times the measured."}, "notes": ["BoltzTraP2 interpolated the bands from 315 irreducible k-points. The sums over the Fermi surface are at 300 K, without spin–orbit coupling. The plasma frequency is Drude's, unscreened. All electrons are taken to have one mean free path λ, which isn't calculated. Correlations that make electrons heavier are left out."], "structure": {"cell": {"a": 3.027, "b": 4.284, "c": 8.562}, "sites": [["Ta", "1a", 0, 0, 0], ["Ta", "2r", 0, 0.5, 0.2517], ["W", "1c", 0, 0, 0.5], ["Mn", "1f", 0.5, 0.5, 0], ["Mn", "1h", 0.5, 0.5, 0.5], ["Mn", "2s", 0.5, 0, 0.2554]], "relaxed_in": "r²SCAN", "starting_structure": "a calculated one from the Alexandria database"}, "values": {"plasma_frequency_eV": 4.25, "rms_fermi_velocity_1e5_m_per_s": 5.59, "resistivity_times_mean_free_path_1e-16_ohm_m2": 15.5, "lowest_plasma_frequency_eV": 3.63, "highest_plasma_frequency_eV": 4.6, "resistivity_times_mean_free_path_along_best_axis_1e-16_ohm_m2": 13.2, "resistivity_times_mean_free_path_along_worst_axis_1e-16_ohm_m2": 22.5}, "ground_state": {"method": "r²SCAN", "program": "dft", "energy_above_hull_meV_per_atom": 74, "magnetic_order": "none"}, "notes_on_the_results": {"notes": ["The plasma frequency is 4.60 eV along a, 4.46 along b and 3.63 along c, with a root mean square of 4.25. On their own k-mesh, these sums have 0.31 states per eV and atom at the Fermi level.", "The resistivity times λ is 13.2 × 10⁻¹⁶ Ω m² along a, 13.7 along b and 22.5 along c, with a harmonic mean of 15.5."]}, "run_times": {"this_property": ["r²SCAN single point with band energies (8 atoms, 420 k-points, bands at 130 k-points): 20 s on 4 vCPUs (AMD EPYC).", "r²SCAN single point with band energies, 2 runs (8 atoms, 420 k-points): 11 s (bands at 315 k-points) and 12 s (bands at 320 k-points) on 16 vCPUs (AMD EPYC).", "BoltzTraP2, band interpolation and Boltzmann transport, 2 runs (8 atoms, 10 bands): 7 s (130 irreducible k-points) and 7 s (315 irreducible k-points) on 4 vCPUs (Intel Xeon).", "Together these used 8.4 vCPU-minutes."]}}